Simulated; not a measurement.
{"formula": "Co3P2", "space_group": "P-4m2", "property": "optical response and colour of a metal", "method": {"name": "r²SCAN", "program": "dft", "known_error": "In our tests on 21 metals, its reflectance near 633 nm missed the measured one by 4 percentage points in the median, but by 19 to 28 in copper, TiN and AuAl₂, and in an earlier test by 38 in VN."}, "notes": ["The spectrum is that of independent particles, without local fields or spin–orbit coupling. The free electrons' damping isn't calculated, but taken as 0.1 eV. The transitions between bands are smeared by 0.1 eV, and their lifetimes, which would smooth peaks and dips, are left out.", "A reflectance is a flat surface's at normal incidence, and the colour is that of its mirror reflection in daylight. They and ε are means over polarisations. The film is free-standing and has that mean ε, and the sunlight is AM1.5G. The sphere is far smaller than the wavelength, and a value for a range is a mean over photon energy.", "These are the figures of the magnetic order that is given, and can change much with that order. The plasma energy and colour can be far off if the moments are false.", "The lowest plasmon is taken as the first energy at which ε₁ rises through zero with an ε₂ under 2, or under 5 if that zero is sharp. The strongest peak of energy loss can lie far higher. Over 8 eV ε₁ often grazes zero, so the plasmon can be many eV wide, and another zero could have counted. Its energy hasn't been tested against measurement.", "The remaining notes are on the crystal's structure and ground state.", "r²SCAN puts the magnetic metals Cr, Fe and Co too low in energy beside many of their compounds, so one that has been made can seem unstable, most of all where that element is among its competing phases."], "caution": "The crystal's structure or ground state is in some doubt; see the notes after the results.", "structure": {"cell": {"a": 3.125, "c": 5.756}, "sites": [["Co", "1a", 0, 0, 0], ["Co", "2g", 0, 0.5, 0.3666], ["P", "2g", 0, 0.5, 0.745]], "relaxed_in": "r²SCAN", "starting_structure": "a calculated one from the Alexandria database"}, "values": {"unscreened_plasma_energy_of_free_electrons_eV": 2.85, "least_unscreened_plasma_energy_over_polarisations_eV": 2.64, "polarisation_of_plasmon_and_onset": "along c", "lowest_plasmon_eV": 22.87, "interband_onset_eV": null, "reflectance_percent": {"450 nm": 49, "550 nm": 55, "633 nm": 55, "650 nm": 55}, "permittivity_at_633_nm": {"ε1": 6.9, "ε2": 27}, "interband_ε2": {"0.5 eV": 52, "0.75 eV": 25, "1 eV": 21, "1.25 eV": 19, "1.5 eV": 25, "2 eV": 27, "3 eV": 15, "5 eV": 9.8}, "colour_CIELAB": {"L*": 79, "a*": -1, "b*": 5, "C*": 5}, "sunlight_absorbed_by_an_opaque_piece_percent": 47, "daylight_through_a_10_nm_film_percent": 18, "width_of_hyperbolic_range_eV": 0.0, "absorption_of_a_small_sphere_in_water_um2_per_um3": {"400 to 700 nm": 13, "700 to 1350 nm": 3.7}, "mean_interband_ε2_from_800_to_2500_nm": 25}, "ground_state": {"method": "r²SCAN", "program": "dft", "energy_above_hull_meV_per_atom": 76, "magnetic_order": "ferromagnetic", "kind_of_order_is_decided_in_this_method": false}, "notes_on_the_results": {"notes": ["The free electrons' plasma energy is 2.85 eV (2.6 across c and 3.2 along c). The plasmon is given for light polarised along c, where the crystal conducts best. That polarisation's ε₁ first rises through zero at 0.73 eV, but with an ε₂ of 19 that is too damped to count as a plasmon. The lowest zero that is sharp, or has little loss, is the plasmon at 22.87 eV.", "Up to 8 eV, the mean ε₂ of the transitions between bands has a local peak of 31 at 1.7 eV. For light polarised along c, the ε₂ of the transitions between bands is already over 1 at 0.3 eV, the lowest energy that is looked at, so no onset is given. A clear window, in which it stays under 1 just above the plasmon, is looked for only where the plasmon lies under 5 eV.", "The absorption of a small sphere of it in water has no strong, clear peak between 0.5 and 5 eV, but rises to 47 μm² per μm³ by 5 eV. The sphere's plasmon needs ε₁ near −3.5 and a small ε₂.", "From 5.95 eV to 7.12 eV, ε₁ is negative for one polarisation and positive for another, and that is the widest of several such stretches. But to count as hyperbolic it has to be larger in size than ε₂ in both, and no such range is 0.05 eV wide. Within that stretch it comes nearest at 6.88 eV, where ε is 1.3 + 6.7i across c and −1.4 + 5.8i along c.", "The remaining notes are on the crystal's structure and ground state.", "The magnetic order is undecided, since the lowest states are too close to rank with confidence. DFT often gives a metal weak moments that the real one lacks, so this one's may not be real."]}, "run_times": {"this_property": ["r²SCAN single point with independent-particle optics (5 atoms, 1,452 k-points, 726-point k-mesh for the optics, 67 bands, k·p interpolation between the k-points, spin-polarised): 95 s on 4 vCPUs (AMD EPYC)."]}}